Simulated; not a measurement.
{"step": "the O vacancy + H₂ → 2 H on its cations", "site": "a vacancy of O", "place": "6.3 Å into the amorphous InGaZnO₄ from interface 1, amorphous InGaZnO₄ under amorphous HfO₂", "stack": "amorphous HfO₂ on amorphous InGaZnO₄", "series": ["the reactions of one O vacancy (at O65, a vacancy of O) in a stack of amorphous HfO₂ on amorphous InGaZnO₄, by the reagent", "the step the O vacancy + H₂ → 2 H on its cations, at the O vacancy of amorphous InGaZnO₄ in a stack of amorphous HfO₂ on amorphous InGaZnO₄, by its depth at interface 1, amorphous InGaZnO₄ under amorphous HfO₂", "the O vacancy + H₂ → 2 H on its cations, at the vacancy that O65 leaves in a stack of amorphous HfO₂ on amorphous InGa₃Zn₂O₈, and in stacks made from the same glass, by the channel's share of In among In and Ga"], "model": "The clean cell has 260 atoms and is 11.0 × 11.0 Å in the plane. It repeats 14 Å of amorphous InGaZnO₄ and 12 Å of amorphous HfO₂, with no vacuum. The periodic stack has 14 Å of amorphous InGaZnO₄ and 12 Å of amorphous HfO₂, with two abrupt interfaces and no hydrogen. Both glasses were melted and quenched together, with walls to keep their cations from mixing, on the learned potential NEP89, and then annealed on the learned potential PET-MAD, while a restraint kept the layers from polarising along the normal. This one was chosen from 8 that r²SCAN relaxed, by their energies, gaps, built-in fields and odd coordinations. r²SCAN aged it by keeping whichever of 280 local disturbances lowered it, and relaxed its atoms and its period at a fixed area. It is one model of many possible local structures.", "method": "Plane-wave PAW DFT in our DFT code, with waves that fade out about a cutoff of 510 eV and end at 561, the one k-point (¼, ¼, ¼) and 0.01 eV of Gaussian smearing. A model of springs sketched routes for this step, with its possible partners and the sides from which they meet. A learned potential followed those, and proposed 4 routes. The meta-GGA r²SCAN took a single point at each one's top, and relaxed the ends of each, with all atoms free in a fixed lattice. It ran a climbing-image nudged elastic band of five inner images on 3 of them, and the one with about the lowest top is given, with a preference for the named bonds and for low ends. The screened hybrid HSE06 then relaxed that route's ends and band again. The values in the double range-separated hybrid HISS are single points on HSE06's structures. The values in r²SCAN+rVV10 and the GGA RPBE are single points on r²SCAN's structures. The periodic images of each stage's fitted dipole are removed by this study's own model of layered dielectrics. Every functional's start, top and end were solved with a search for lower electronic states. This is one step at one site of one model, and another mechanism can be lower. The energies have no vibrations, tunnelling or temperature.", "known_errors": "Against 10 measured activation energies of H₂'s reaction with dangling bonds and of the H's loss, with zero-point terms, HSE06 was 0.35 eV off on average (16% of their size). That missed our marks, but beat predicting no change between like cases. The others' mean misses were: HISS 0.36 eV (17%), r²SCAN 0.39 eV (18%). At the Si and Ge of a channel, its barriers counted from H₂ in the gas were on average 0.33 eV too low (21%), and its energies to free an H atom 0.48 eV too high (18%). Some of the measured barriers count from H₂ dissolved in the oxide, which could move that first error by 0.1 eV (6%) either way. Those are all in Si, SiGe, SiC or SiO₂, and no other material's, passivant's or step's energy was checked. In 162 cases drawn at random, a wider search from another seed found a top over 0.1 eV lower in r²SCAN for 11, by up to 1.05 eV (65% of its barrier). In 124 cases, VASP's r²SCAN barrier on the same structures differed by 0.01 eV on average (0.9%). A site alone was relaxed once from the clean stack's structure, with no search for lower forms. ", "notes": ["In HSE06 and r²SCAN the program warned that an end may lie above its minimum, which would make the barrier from it too low.", "In HSE06 the path passes a well of at least 0.40 eV, so it is more than one step, and only one of its tops was climbed.", "In HSE06 the path dips at least 0.12 eV under its end on that side of the top, so the barrier from that dip is higher.", "In r²SCAN the path passes a well of at least 0.62 eV, so it is more than one step, and only one of its tops was climbed.", "In r²SCAN the path dips at least 0.59 eV under its start on that side of the top, so the barrier from that dip is higher.", "In r²SCAN the path dips at least 0.06 eV under its end on that side of the top, so the barrier from that dip is higher.", "In r²SCAN another route's start, with the reactants placed otherwise, lies 0.41 eV under this one's, so the barrier from there is that much higher.", "In r²SCAN another route's end, with the products placed otherwise, lies 0.14 eV under this one's, so the barrier from there is that much higher.", "An H lies between its bonds at only one of HSE06's and r²SCAN's tops. So r²SCAN's zero-point terms may not suit the hybrids' barriers, and neither the hybrids' rates nor an isotope ratio is given."], "conventions": "The reaction energy is the end's less the start's. Each is this route's own local minimum, with the reactants or the products side by side, and their lowest form can lie well under it. Atoms keep their numbers in the clean stack, but for added ones and the site's own H, which follow those, and z runs across the layers. Each near atom is given in one periodic image, so a bond may cross the cell's edge. An IAO charge is an atom's charge in our DFT code's intrinsic atomic orbitals.", "bonds_in_HSE06": {"broken": ["Ga9–Ga17", "H261–H262"], "formed": ["Ga9–H262", "Ga17–H261", "In25–H261"]}, "barrier_eV": {"HSE06": 0.23, "HISS": 0.25}, "reverse_barrier_eV": {"HSE06": 0.78, "HISS": 1.04}, "reaction_energy_eV": {"HSE06": -0.55, "HISS": -0.8}, "agreement_of_the_functionals": {"spread_of_the_barrier": "0.29 eV, or 126% of HSE06's barrier", "all_give_the_reaction_energy_one_sign": true}, "paths": {"HSE06": {"distance_along_it_angstrom": [0.0, 1.09, 3.15, 5.68, 7.17, 8.93, 10.88], "uncorrected_energy_eV": [0.0, 0.24, -0.08, -0.17, 0.23, -0.67, -0.55], "lengths_angstrom": {"Ga9–Ga17": [2.61, 2.54, 2.49, 2.48, 2.66, 3.1, 3.23], "Ga9–H261": [3.83, 3.48, 3.37, 3.15, 2.97, 3.32, 3.05], "Ga9–H262": [3.22, 3.04, 2.7, 3.06, 2.1, 1.61, 1.56], "Ga17–H261": [3.38, 3.06, 2.84, 2.41, 2.49, 1.88, 1.65], "In25–H261": [2.83, 2.92, 2.45, 2.06, 1.83, 1.9, 2.05], "In25–H262": [2.58, 2.52, 2.5, 2.21, 2.71, 3.53, 2.86], "H261–H262": [0.75, 0.75, 0.76, 0.77, 0.93, 2.06, 2.11]}}}, "rates": {"about": "Estimates as (kT/h) exp(−barrier/kT), with any zero-point term above, and with no entropy or tunnelling. They are for atoms that already lie as at that end, so the supply of a reactant isn't in them. A barrier under 0.15 eV has none, nor has a path with no top between its ends, or an end that is held or that lies over a dip. The isotope ratio is from the harmonic partition functions of the modes above. An error of 0.1 eV is a factor of 18 at 125 °C, and of 6 at 400 °C.", "reverse at 125 °C": {"spread_in_decades": 0.9}, "reverse at 400 °C": {"spread_in_decades": 0.5}}, "electrons_in_HSE06": {"gap of amorphous InGaZnO₄, eV": 2.62, "start": {"iao_charges": {"H261": 0.06, "H262": -0.05, "Ga17": 0.69, "Ga9": 0.74, "In25": 1.15}, "localised orbitals over the valence edge of amorphous InGaZnO₄": [{"eV": 0.76, "spin": "both", "filling": 1.0, "largest_shares": {"Ga9": 0.18, "Ga17": 0.18, "O121": 0.07, "O250": 0.07}}, {"eV": 5.01, "spin": "both", "filling": 0.0, "largest_shares": {"In25": 0.12, "Ga9": 0.04, "O245": 0.04, "In33": 0.03}}]}, "top": {"iao_charges": {"H261": 0.04, "H262": -0.04, "Ga17": 0.68, "Ga9": 0.72, "In25": 1.22}, "localised orbitals over the valence edge of amorphous InGaZnO₄": [{"eV": 0.94, "spin": "both", "filling": 1.0, "largest_shares": {"Ga9": 0.21, "Ga17": 0.2, "O250": 0.08, "O121": 0.07}}]}, "end": {"iao_charges": {"H261": -0.2, "H262": -0.2, "Ga17": 0.89, "Ga9": 0.92, "In25": 1.18}}}, "ends_in_HSE06": {"start": [{"atom": "H261", "bonds_angstrom": {"H262": 0.751}}, {"atom": "H262", "bonds_angstrom": {"H261": 0.751}}, {"atom": "Ga17", "bonds_angstrom": {"O121": 1.848, "O122": 1.867, "O236": 1.903, "Ga9": 2.611}, "bond_angles_degrees": [90.2, 94.3, 97.4, 103.7, 116.9, 153.5]}, {"atom": "Ga9", "bonds_angstrom": {"O132": 1.832, "O250": 1.865, "O83": 1.948, "Ga17": 2.611}, "bond_angles_degrees": [82.8, 97.3, 104.1, 116.7, 117.3, 135.6]}, {"atom": "In25", "bonds_angstrom": {"O240": 2.111, "O245": 2.129, "O118": 2.219, "O66": 2.235, "O116": 2.269}}], "end": [{"atom": "H261", "bonds_angstrom": {"Ga17": 1.648, "In25": 2.046}, "bond_angles_degrees": [129.4]}, {"atom": "H262", "bonds_angstrom": {"Ga9": 1.556}}, {"atom": "Ga17", "bonds_angstrom": {"H261": 1.648, "O121": 1.813, "O122": 1.839, "O236": 1.865}, "bond_angles_degrees": [94.7, 101.2, 103.8, 108.7, 111.8, 130.6]}, {"atom": "Ga9", "bonds_angstrom": {"H262": 1.556, "O132": 1.815, "O250": 1.836, "O83": 1.924}, "bond_angles_degrees": [95.5, 100.7, 102.8, 106.6, 118.5, 133.9]}, {"atom": "In25", "bonds_angstrom": {"H261": 2.046, "O240": 2.103, "O245": 2.182, "O66": 2.19, "O118": 2.206, "O116": 2.418}}]}, "near_atoms_in_HSE06_angstrom": {"start": {"H262": [0.0, 0.26, 0.12], "H261": [-0.12, 1.0, 0.05], "O245": [0.0, 0.25, -2.2], "Zn45": [1.71, 0.69, -1.47], "Ga17": [0.93, -2.22, 0.08], "In25": [-1.75, -0.74, -1.49], "O80": [0.22, 1.36, 2.21], "Zn48": [-1.72, 0.89, 1.73], "Zn59": [1.78, 0.01, 2.02], "O236": [2.14, -1.33, -1.09], "O66": [-2.7, 0.51, 0.11], "O188": [2.74, 0.86, 0.22], "Ga9": [-1.21, -2.34, 1.58], "O101": [-0.43, 3.09, 0.11], "O132": [-1.52, -0.91, 2.69], "O121": [1.98, -1.97, 1.58], "Ga3": [0.48, 3.18, 1.82], "In22": [-0.12, 3.47, -1.92], "O118": [-1.6, -2.88, -2.03], "O116": [-3.77, -1.66, -1.0], "O122": [1.0, -3.9, -0.73], "O250": [-0.13, -3.47, 2.61], "O83": [-3.06, -2.86, 1.32], "O240": [-2.58, -0.81, -3.43], "Ga19": [1.18, -2.54, 3.65], "Ga16": [-0.72, -4.36, -1.36], "Zn56": [-3.36, -3.62, -0.69], "Ga6": [-2.12, -2.77, -3.91], "O260": [-1.93, -5.0, -0.16], "Ga20": [-3.8, -4.05, 2.57], "Ga5": [-0.59, -5.24, 3.09], "O218": [-2.37, -4.55, 3.61]}, "top, those over 0.1 Å from the start": {"H262": [0.0, 0.0, 0.0], "H261": [0.08, 0.67, 0.34], "O245": [0.05, 0.4, -2.24], "In25": [-1.89, -0.13, -1.66], "O66": [-2.7, 0.71, 0.1], "O118": [-1.72, -2.99, -2.04], "O116": [-3.71, -1.49, -1.02], "O122": [1.01, -3.94, -0.82], "Zn56": [-3.29, -3.51, -0.75]}, "end, those over 0.1 Å from the start": {"H262": [-0.97, -2.69, 0.38], "H261": [-0.06, -0.88, -0.2], "O245": [0.07, 0.53, -2.25], "Ga17": [1.04, -2.1, -0.09], "In25": [-1.61, -0.63, -1.5], "O80": [0.2, 1.25, 2.06], "Zn48": [-1.69, 0.8, 1.64], "O236": [2.29, -1.28, -1.2], "Ga9": [-1.48, -2.63, 1.85], "O132": [-1.6, -1.02, 2.67], "O121": [1.88, -2.0, 1.51], "O118": [-1.41, -2.75, -2.08], "O250": [-0.19, -3.58, 2.76], "O83": [-3.32, -2.97, 1.42], "O240": [-2.5, -0.73, -3.41], "Ga19": [1.11, -2.61, 3.73], "Zn56": [-3.46, -3.65, -0.59], "Ga6": [-1.96, -2.69, -3.91], "O260": [-2.02, -5.0, -0.23], "Ga20": [-4.0, -4.13, 2.67], "Ga5": [-0.63, -5.36, 3.15]}}, "run_times": ["r²SCAN relaxation in our DFT code (260 atoms): 120 s on 16 vCPUs (AMD EPYC).", "r²SCAN single point with a search for lower states in our DFT code, 5 runs (259 to 261 atoms): 162 to 310 s each on 32 vCPUs (AMD EPYC, Intel Xeon).", "sketches of the reaction's routes from a model of springs: 6 s on 2 vCPUs (AMD EPYC).", "searches for saddles and their ends with a learned potential, and not DFT (261 atoms): 105 s on one shared H100.", "r²SCAN single point in our DFT code, 4 runs (261 atoms): 91 to 105 s each on 16 vCPUs (AMD EPYC).", "r²SCAN relaxation of a reaction's end in our DFT code, 11 runs (259 to 261 atoms): 195 to 708 s each on 16 vCPUs (AMD EPYC, Intel Xeon).", "r²SCAN elastic band in our DFT code, 3 runs (261 atoms): 1,534 to 3,526 s each on 32 vCPUs (AMD EPYC).", "HSE06 relaxation in our DFT code (260 atoms): 395 s on 32 vCPUs (AMD EPYC).", "HSE06 single point with a search for lower states in our DFT code (260 atoms): 70 s on one H100.", "HSE06 relaxation of a reaction's end in our DFT code (261 atoms): 32 s on one H100.", "HSE06 relaxation of a reaction's end in our DFT code, 2 runs (259 to 261 atoms): 24 to 30 s each on one H200.", "HSE06 elastic band in our DFT code (261 atoms): 270 s on one H100.", "HSE06 single point with a search for lower states in our DFT code, 4 runs (259 to 261 atoms): 60 to 68 s each on one H200.", "HISS single point with a search for lower states in our DFT code, 5 runs (259 to 261 atoms): 88 to 126 s each on one H200.", "RPBE single point with a search for lower states in our DFT code, 5 runs (259 to 261 atoms): 96 to 138 s each on 32 vCPUs (AMD EPYC).", "r²SCAN+rVV10 single point with a search for lower states in our DFT code, 5 runs (259 to 261 atoms): 98 to 179 s each on 32 vCPUs (AMD EPYC).", "r²SCAN displacements of hydrogen in our DFT code, 3 runs (261 atoms): 656 to 780 s each on 16 vCPUs (AMD EPYC)."]}